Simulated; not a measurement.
{"formula": "Ba2TaWO6", "space_group": "Fm-3m", "property": "orbital make-up of the electronic states", "method": {"name": "r²SCAN+U (U = 3 eV on W), with Löwdin's projections of the states", "program": "our DFT code", "known_error": "In our tests on eleven compounds of Cr to Ni, VASP's U, which acts on other orbitals than our DFT code's, gave the d states 1 to 9 points more of the valence edge, in one made the lowest empty state another band's, and moved the d states' centre up by up to 0.4 eV and the anion's p down by up to 0.6 in the five where those were compared, while another choice of orbitals often changes a share by 10 to 60% of itself."}, "notes": ["Our DFT code projects the states on free atoms' orbitals, made orthogonal by Löwdin's method, and our own script averages over energy, so counts and shares are approximate.", "A shell's centre is the mean energy of the middle 80% of its filled states, over all its element's atoms, and its marks are the means around their 10% and 90% points. Its count includes its share of the bonds, so a formally empty shell has one too.", "What a shell has below the lowest energy that is counted, as in the 2s bands of N, O and F, is left out, so its count can be short.", "Energies are from the valence-band top, and states are counted down to −12 eV, or −17 for Ba 5p. A shell may have gaps between its marks, so its centre is a mean and needn't be a level. Weight in a distant band can pull a mark far out, and the centre too.", "The U lowers the filled states of the shell that it acts on and raises the empty ones, so these figures depend on its size.", "The shares of the highest filled and the lowest empty state are means over any states that are degenerate with them. Those within 0.3 eV can differ, since a flatter band nearby can outweigh that state.", "The rest of the states lies in shells that aren't named, such as most elements' outer s, or in no orbital, as between the atoms. Most metals' empty p shells aren't projected on, so their neighbours' counts and shares take in part of that weight.", "The empty d shell of Ba is projected on for the shares, and not for the counts.", "The d shell of Ba is wide enough to take in part of the neighbours' states, so its weight in the filled states can be too high.", "These states are calculated without spin–orbit coupling, which would split Ba 5p, Ta 5d and W 5d.", "The remaining notes are on the crystal's structure and ground state.", "The gap in r²SCAN+U may be too narrow, but a U on Mo or W can also open a gap in a crystal that is really a metal.", "The magnetic orders were compared without spin–orbit coupling, which is strong on W, and can change which is lowest.", "r²SCAN+U can choose the wrong magnetic order, or give one to a crystal that really has none."], "caution": "The crystal's structure or ground state is in some doubt; see the notes after the results.", "values": {"filled_shells": {"Ba 5p": {"electrons_per_atom": 5.9, "centre_eV": -12.91, "lower_mark_eV": -13.2, "upper_mark_eV": -11.5}, "Ta 5d": {"electrons_per_atom": 2.4, "centre_eV": -5.8, "lower_mark_eV": -7.1, "upper_mark_eV": -2.9}, "W 5d": {"electrons_per_atom": 3.9, "centre_eV": -3.43, "lower_mark_eV": -6.7, "upper_mark_eV": -0.5}, "O 2p": {"electrons_per_atom": 5.0, "centre_eV": -4.59, "lower_mark_eV": -6.7, "upper_mark_eV": -3.0}}, "shares_within_0.3_eV_of_the_valence_band_top_percent": {"W 5d": 57, "O 2p": 40, "Ba 5d": 1, "the rest": 1}, "shares_within_0.3_eV_of_the_conduction_band_bottom_percent": {"Ta 5d": 53, "W 5d": 31, "Ba 5d": 8, "O 2p": 6, "the rest": 2}, "shares_of_the_highest_filled_state_percent": {"W 5d": 57, "O 2p": 42, "the rest": 1}, "shares_of_the_lowest_empty_state_percent": {"Ta 5d": 53, "W 5d": 33, "Ba 5d": 9, "O 2p": 3, "the rest": 2}}, "structure": {"cell": {"a": 8.229}, "sites": [["Ba", "8c", 0.25, 0.25, 0.25], ["Ta", "4a", 0, 0, 0], ["W", "4b", 0.5, 0.5, 0.5], ["O", "24e", 0.2424, 0, 0]], "relaxed_in": "r²SCAN+U (U = 3 eV on W)", "starting_structure": "a calculated one from the Alexandria database"}, "ground_state": {"method": "r²SCAN+U", "program": "our DFT code", "energy_above_hull_meV_per_atom": 33, "magnetic_order": "antiferromagnetic"}, "notes_on_the_results": {"notes": ["The highest energy at which Ba 5p holds most of the states is −12.61 eV, and the next band begins 4.75 eV above that.", "The remaining notes are on the crystal's structure and ground state.", "The lowest calculated mixture of competing phases rests on the fitted energy of W, with which that metal's compounds are usually off by 0.1 eV for each of its atoms, and seldom by over 0.3. Alloys and other metal-rich compounds of W are left out in r²SCAN+U, and one of them might lower the mixture."]}, "run_times": {"this_property": ["Our DFT code, r²SCAN+U single point with density of states, 2 runs (20 atoms, 75 k-points, 700-point k-mesh for the density of states, spin-polarised): 44 to 50 s each on 16 vCPUs (AMD EPYC).", "Of these, the runs added for the analysis of the shells (methods run: r²SCAN+U) used 12 vCPU-minutes.", "Of these, the runs added for the analysis of the band edges (methods run: r²SCAN+U) used 13 vCPU-minutes.", "A calculation may also rest on runs that weren't added for it."]}}